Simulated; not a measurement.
{"formula": "Cd3BeSe4", "space_group": "P-43m", "property": "point defect", "of": {"defect": "Li on Be's site"}, "method": {"name": "HSE06 supercell at one k-point, with the atoms held where r²SCAN+rVV10 left them after a search in PBEsol, and corrected for its size", "program": "VASP 6.6.1, with our DFT code for the band gap and the permittivities, and pydefect 0.10.1 for the correction"}, "notes": ["Charges from +1 to −1 were calculated, in a supercell of 48 atoms whose images lie 10.1 Å apart. There, at one mean-value k-point, away from Γ, VASP relaxed nine defect structures with PBEsol, and then, with r²SCAN+rVV10, the best at each charge that the defect held. A relaxation stops, often at its first step in the second functional, once it is predicted to gain under 4 meV more in the first or 8 meV in the second, and that gain is counted. One that runs out of steps may have up to 50 meV left. The size correction (after Kumagai and Oba) uses a static permittivity of 9.6.", "Only the nearest neighbours are listed, so longer bonds may be left out.", "The remaining notes are on the crystal's structure and ground state.", "The gap in r²SCAN+rVV10 is typically 20 to 30% too narrow, by our tests."], "caution": "Some of these results are doubtful; see the notes after them.", "structure": {"cell": {"a": 5.855}, "sites": [["Cd", "3c", 0, 0.5, 0.5], ["Be", "1a", 0, 0, 0], ["Se", "4e", 0.2238, 0.2238, 0.2238]], "relaxed_in": "r²SCAN+rVV10", "starting_structure": "a calculated one from the Alexandria database"}, "values": {"host_band_gap_eV": 2.12, "stable_charges": [0, -1], "further_charges_may_be_stable": true, "transition_levels": [{"charges": "0/-1", "above_valence_band_eV": null, "below_conduction_band_eV": null}]}, "ground_state": {"method": "r²SCAN+rVV10", "program": "our DFT code", "energy_above_hull_meV_per_atom": 37, "magnetic_order": "none"}, "notes_on_the_results": {"notes": ["VASP then ran HSE06 on three of the defect's structures and on the perfect cell, with the atoms held. Those are the states that were stable in r²SCAN or might become so, and the hybrid hasn't tested any other charge. The valence-band top is the perfect cell's highest level, moved by r²SCAN's step from its k-point to the true top, and the gap of 2.1 eV is HSE06's by our DFT code.", "As the Fermi level rises through the gap, the defect's charge goes from 0 to −1. (0/−1) isn't settled: at a charge of 0, no state was found that holds its hole, but with a calculated band mass of 1.7 free-electron masses that would be bound too tightly for a hydrogen-like model. Whatever that state's energy, the charges +1 and −1 cross 0.09 eV above the valence-band top and 2.03 eV below the conduction-band bottom, so the acceptor level is at least that deep. It isn't known whether the defect can turn positive.", "Counting from the valence-band top, the study from r²SCAN+rVV10's energies, in the same gap, has (0/−1) not settled.", "At a charge of −1, it has 4 Se at 2.47 to 2.51 Å, where Be had 4 Se at 2.27 Å.", "In HSE06 some of the charge is in a band at a charge of 0, so that state is left out.", "These further numbers aren't settled. A state at a charge of 0 isn't counted, since some of the charge is in a band. If it is counted, then by HSE06's own states, at +1, 0 and −1, (+1/0) lies 0.03 eV above the valence-band top, and (0/−1) lies 0.16 eV above the valence-band top. The energy of so spread a hole depends on the cell. At its one k-point, the perfect crystal's highest filled level lies 0.15 eV below the valence-band top, and the hole gains up to 0.11 eV by exchange with itself."], "on_the_method": {"known_error": "Only two deep acceptors' levels were checked, which were 0.06 and 0.13 eV deeper than measured."}}, "run_times": {"this_property": ["Our DFT code, r²SCAN single point, 2 runs (8 atoms): 6 s (54 k-points) and 11 s (256 k-points) on 4 vCPUs (AMD EPYC).", "Our DFT code, r²SCAN single point with band energies, 2 runs (8 atoms, 54 k-points): 7 s (bands at 6 k-points) and 8 s (bands at 19 k-points) on 4 vCPUs (AMD EPYC).", "Our DFT code, HSE06 single point with band energies (8 atoms, 54 k-points, bands at 1 k-point): 24 s on 16 vCPUs (AMD EPYC).", "Our DFT code, r²SCAN single point with band energies (8 atoms, 5×5×5 k-mesh, bands at 4 k-points): 7 s on 4 vCPUs (AMD EPYC).", "Our DFT code, r²SCAN DFPT Γ-point phonons, permittivity and Born charges with their ground state (8 atoms, 5×5×5 k-mesh, further k-points of its own for the field's response): 39 s on 16 vCPUs (AMD EPYC).", "pydefect, finite-size charge corrections, 13 runs: 2 s each on 4 vCPUs (AMD EPYC), summing to 26 s.", "Its runs, timed or not, include those on the perfect crystal, and the semilocal search for the defect's structures."]}}